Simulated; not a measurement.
{"formula": "La2Rh3ZnSi4", "space_group": "P-4m2", "property": "relaxed structure and formation energy", "method": {"name": "r²SCAN", "program": "dft", "known_error": "On alloys and other crystals with few anions or none in our tests, it missed measured formation enthalpies by 0.05 eV per atom and volumes by 1.5% on average. Its competing phases and elements may have used any of our builds. Put on one zero, their energies agreed within 0.13 meV per atom in nine of ten, but about one magnetic run in fifty ended in another state."}, "notes": ["A learned potential took the relaxation's first steps, and DFT finished it. No distortion of lower symmetry was looked for, except any that an order of spins or orbitals brings, so the crystal may be unstable against one.", "The hull is built from a list of measured and predicted phases of these elements, in the same method. Most of those were relaxed by a learned potential and then loosely by DFT, which in a few left the potential's cell as it was.", "In our tests the cohesive energies of 22 transition metals missed by 0.4 eV per atom on average, and a compound carries its elements' errors in proportion.", "The states at the Fermi level are averaged over about 0.1 eV.", "A label such as Rh1 counts that element's sites, in the structure's order.", "The formation energy is relative to double hcp La, fcc Rh, hcp Zn and diamond Si.", "Our list of phases has no other structure of this formula, so none was compared."], "structure": {"cell": {"a": 4.231, "c": 9.965}, "sites": [["La", "2g", 0, 0.5, 0.2533], ["Rh", "1a", 0, 0, 0], ["Rh", "2g", 0, 0.5, 0.62], ["Zn", "1b", 0.5, 0.5, 0], ["Si", "1c", 0.5, 0.5, 0.5], ["Si", "1d", 0, 0, 0.5], ["Si", "2g", 0, 0.5, 0.8638]], "relaxed_in": "r²SCAN", "before_relaxation": {"source": "a calculated one from the Alexandria database", "space_group": "P-4m2", "cell": {"a": 4.243, "c": 10.015}, "sites": [["La", "2g", 0, 0.5, 0.2544], ["Rh", "1a", 0, 0, 0], ["Rh", "2g", 0, 0.5, 0.6207], ["Zn", "1b", 0.5, 0.5, 0], ["Si", "1c", 0.5, 0.5, 0.5], ["Si", "1d", 0, 0, 0.5], ["Si", "2g", 0, 0.5, 0.8637]]}}, "values": {"formation_energy_eV_per_atom": -0.917, "energy_above_hull_meV_per_atom": 64, "cohesive_energy_eV_per_atom": 5.35, "band_gap_eV": 0.0, "states_at_fermi_level_per_eV_per_atom": 0.54, "unenhanced_sommerfeld_coefficient_mJ_per_K2_per_mol_of_atoms": 1.28, "density_g_per_cm3": 7.12, "volume_Å3_per_atom": 17.84, "magnetic_order": "none", "dimensions_of_bonding": 3, "is_polar": false, "nearest_neighbours_Å": {"Rh–Si": 2.43, "Zn–Si": 2.51, "La–Si": 3.21}, "neighbours": {"La": "8 Si (4 at 3.21 and 4 at 3.24 Å), 6 Rh (4 at 3.25 and 2 at 3.29 Å) and 2 Zn at 3.29 Å [1 more Si at 3.88 Å]", "Rh1": "4 Si at 2.51 Å, 4 Zn at 2.99 Å and 4 La at 3.29 Å", "Rh2": "5 Si at 2.43 Å and 4 La at 3.25 Å", "Zn": "4 Si at 2.51 Å, 4 Rh at 2.99 Å and 4 La at 3.29 Å", "Si1 and Si2": "4 Rh at 2.43 Å, 4 Si at 2.99 Å and 4 La at 3.24 Å", "Si3": "3 Rh (1 at 2.43 and 2 at 2.51 Å), 2 Zn at 2.51 Å and 4 La at 3.21 Å"}, "shortest_distances_of_other_pairs_Å": {"Rh–Rh": 3.83}, "lowest_mixture_of_other_formulas": [{"formula": "LaRh2Si2", "space_group": "I4/mmm", "share_of_atoms": 0.5, "formation_energy_eV_per_atom": -1.129, "structure_is_from": "the Materials Project"}, {"formula": "La2Rh3Si5", "space_group": "Ibam", "share_of_atoms": 0.333, "formation_energy_eV_per_atom": -0.997, "structure_is_from": "the Materials Project"}, {"formula": "LaZn3Si", "space_group": "I4mm", "share_of_atoms": 0.167, "formation_energy_eV_per_atom": -0.504, "structure_is_from": "Alexandria"}], "energy_above_that_mixture_meV_per_atom": 64}, "notes_on_the_results": {"notes": ["No lower state came from starting with parallel or opposed spins."]}, "run_times": {"relaxation_and_ground_state": ["The learned potential PET-MAD, first guess at the structure, which DFT may not use (10 atoms): 15 s on 4 vCPUs (Intel Xeon).", "r²SCAN single point, 8 runs (10 atoms): from 10 s (200 k-points, light settings) to 27 s (486 k-points) on 4 vCPUs (AMD EPYC), summing to 2.4 min.", "r²SCAN single point, 3 runs (20 atoms, spin-polarised, light settings): from 16 s (98 k-points) to 27 s (128 k-points) on 16 vCPUs (AMD EPYC), summing to 60 s.", "r²SCAN relaxation (10 atoms, 256 k-points, 5 steps): 11 s on 16 vCPUs (AMD EPYC).", "r²SCAN single point with band energies (10 atoms, 256 k-points, bands at 126 k-points): 13 s on 16 vCPUs (AMD EPYC).", "Together these used 33 vCPU-minutes."]}}